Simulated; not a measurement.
{"property": "how strain changes a hop's barrier", "host": "diamond", "formula": "C", "defect": "an interstitial H", "symbol": "H_i", "method": "Plane-wave PAW DFT, in a supercell of 256 sites with one k-point away from Γ, Gaussian smearing of 0.01 eV and no symmetry, at 0 K and without vibrations, dispersion or spin–orbit coupling. The starts are the lowest form and the highest saddle of the lowest path for long-range travel that a search with elastic bands had found in r²SCAN, without strain and with an older build. r²SCAN relaxed the atoms to 0.005 eV/Å without strain, and to 0.01 at each strain of the series. The saddle, to twice those forces, came from a minimum-mode search that tested its curvature and order once but not its ends, and was mostly followed by relaxations across that mode and our own Newton steps along it. HSE06 and PBEsol each moved the atoms again, without strain. Each method has its own lattice and elastic constants, and its cutoff's middle is 570 eV in r²SCAN, 510 eV in HSE06 and 510 eV in PBEsol. Each relaxed cell was searched for lower electronic states. A strained one starts from the unstrained structure and magnetic order, so another form may come lower under strain. Dipoles come from the stress less the perfect supercell's, averaged over the defect's own symmetry. Charged formation energies have Kumagai and Oba's correction, with r²SCAN's static permittivity and its slope in the strain. Their dipoles take the band edge's own slope, in place of the program's estimated offset. A barrier is a plain difference of energies.", "known_error": "This kind missed its check against measurements. The main methods missed five measured migration volumes, all small, by 93% of their mean size on average. Only one was in a host with a gap, germanium, where r²SCAN has the right sign but over twice the size. No saddle's anisotropy was checked. A migration volume can depend on the supercell's size, mostly in oxides and Ge. In r²SCAN a larger supercell changed 13 of 77 migration volumes by over 10% and 0.5 Å³, with a median of 19% among those. Ten of them were among the 32 in oxides, and two among the five in Ge.", "definitions": "Strain and stress are positive in tension. The conventional cell's a lies along x and its b in the plane of x and y, and tensors are listed as xx, yy, zz, yz, xz and xy. The elastic dipole is minus the formation energy's slope in the strain, with the atoms' chemical potentials fixed. The relaxation volume is that energy's slope in the pressure, where 1 Å³ is 6.24 meV/GPa. It's the crystal's change of volume at a fixed number of sites. An atom's listed neighbours are only its nearest, and may leave out bonds that are over about a tenth longer. A charged defect's values depend on where its electrons go, and have the Fermi level tied to the valence band's top unless they name the conduction band. Where a strain splits either edge, dipoles and slopes take its mean. The barrier is the saddle's energy over the lowest form's, which needn't lie beside it, and leaves out the defect's formation. The migration dipole is the saddle's less the mean over the lowest form's orientations, and a positive migration volume means that pressure raises the barrier. Under biaxial strain the crystal is a film on the named plane with a free face, and under uniaxial stress a bar along the named direction with free sides, both by linear elasticity. Slopes are for the printed orientation under each equivalent plane or direction. The series takes at each sign the one that lowers the energy most, as if the defect could turn, and does so for the form and the saddle separately, so it gives the easiest copy of this hop, which needn't be enough for long-range travel. The barrier's slopes hold only while a strain splits the lowest form's orientations by less than kT.", "notes": ["This charge needn't be the stable one at a given Fermi level."], "host_crystal": {"space_group": "Fd-3m", "a_b_c_Å": {"r²SCAN": [3.56, 3.56, 3.56], "HSE06": [3.546, 3.546, 3.546], "PBEsol": [3.554, 3.554, 3.554]}, "volume_per_atom_Å3": {"r²SCAN": 5.64, "HSE06": 5.57, "PBEsol": 5.61}, "bulk_modulus_GPa": {"r²SCAN": 451, "HSE06": 470, "PBEsol": 450}, "elastic_constants_in_r²SCAN_GPa": {"C11": 1114, "C12": 120, "C44": 588}, "band_gap_eV": {"r²SCAN": 4.36, "HSE06": 5.33, "PBEsol": 4.03}, "gap_under_pressure_meV_per_GPa": {"r²SCAN": 5.2, "HSE06": 5.3, "PBEsol": 5.0}}, "lowest_form": {"charge": -1, "net_spin_μB": 0, "structure_in_r²SCAN": {"point_group_within_0.04_Å": "-3m", "in_words": "One H lies between the sites, with 2 C at 1.16 Å. One C has 1 H at 1.16 Å and 3 C at 1.47 Å, and lies 0.39 Å from a site of C, which in the perfect crystal has 4 neighbours at a mean 1.54 Å. The host's other largest moves are C by 0.39 Å.", "nearest_atoms_Å": ["C -0.34 0.34 -0.34", "H 0.34 -0.34 0.34", "C 1.01 -1.01 1.01", "C -1.05 -0.73 -1.05", "C 0.73 1.05 -1.05", "C -1.05 1.05 0.73"]}, "Bader_charges_and_volumes_in_r²SCAN": "H +0.24 e and 1.5 Å³; C -0.18 e and 5.7 Å³", "elastic_dipole_eV": {"r²SCAN": [15.4, 15.4, 15.4, -13.1, 13.1, -13.1], "HSE06": [15.7, 15.7, 15.7, -13.2, 13.2, -13.2], "PBEsol": [15.0, 15.0, 15.0, -12.6, 12.6, -12.6]}, "relaxation_volume_Å3": {"r²SCAN": 5.5, "HSE06": 5.3, "PBEsol": 5.3}, "relaxation_volume_with_the_Fermi_level_at_the_conduction_band_Å3": {"r²SCAN": 4.6, "HSE06": 4.5, "PBEsol": 4.5}}, "saddle": {"charge": -1, "net_spin_μB": 0, "structure_in_r²SCAN": {"point_group_within_0.04_Å": "m", "in_words": "One H lies between the sites, with 1 C at 1.05 Å.", "nearest_atoms_Å": ["H 0.00 0.00 0.00", "C 0.71 0.30 0.71"]}, "Bader_charges_and_volumes_in_r²SCAN": "H -0.03 e and 1.7 Å³", "elastic_dipole_eV": {"r²SCAN": [10.0, 22.3, 10.0, -12.0, 1.0, -12.0], "HSE06": [10.0, 22.1, 10.0, -12.3, 0.8, -12.3], "PBEsol": [9.4, 21.2, 9.4, -12.2, 0.3, -12.2]}, "relaxation_volume_Å3": {"r²SCAN": 5.0, "HSE06": 4.8, "PBEsol": 4.7}, "relaxation_volume_with_the_Fermi_level_at_the_conduction_band_Å3": {"r²SCAN": 4.2, "HSE06": 3.9, "PBEsol": 3.9}}, "hop": {"largest_moves_between_its_ends": "H by (0.4, 1.3, 0.4) Å", "barrier_eV": {"r²SCAN": 2.46, "HSE06": 2.46, "PBEsol": 2.22}, "migration_dipole_eV": {"r²SCAN": [-5.3, 6.9, -5.3, -12.0, 1.0, -12.0], "HSE06": [-5.6, 6.5, -5.6, -12.3, 0.8, -12.3], "PBEsol": [-5.6, 6.2, -5.6, -12.2, 0.3, -12.2]}, "migration_volume_Å3": {"r²SCAN": -0.4, "HSE06": -0.5, "PBEsol": -0.6}, "slopes_of_the_barrier": {"meV_per_%_of_biaxial_strain": {"(0 0 1), (1 0 0)": {"r²SCAN": -28, "HSE06": -22, "PBEsol": -21}, "(0 1 0)": {"r²SCAN": 121, "HSE06": 128, "PBEsol": 127}}, "meV_per_%_of_strain_under_uniaxial_stress": {"[1 1 0], [0 1 1]": {"r²SCAN": 108, "HSE06": 114, "PBEsol": 114}, "[1 -1 0], [0 1 -1]": {"r²SCAN": -136, "HSE06": -135, "PBEsol": -134}, "[1 0 -1]": {"r²SCAN": 70, "HSE06": 71, "PBEsol": 66}, "[1 0 1]": {"r²SCAN": 50, "HSE06": 56, "PBEsol": 60}}}, "classical_rates_with_an_assumed_prefactor_of_1e13_per_s": {"at_400_°C": {"log10_of_hops_per_s": {"r²SCAN": -5.4, "HSE06": -5.4, "PBEsol": -3.6}, "factor_at_1_GPa_of_pressure": {"r²SCAN": 1.0, "HSE06": 1.1, "PBEsol": 1.1}, "range_of_the_methods_in_decades": 1.8}, "at_1000_°C": {"log10_of_hops_per_s": {"r²SCAN": 3.2, "HSE06": 3.3, "PBEsol": 4.2}, "factor_at_1_GPa_of_pressure": {"r²SCAN": 1.0, "HSE06": 1.0, "PBEsol": 1.0}, "range_of_the_methods_in_decades": 1.0}}}, "agreement_of_the_methods": "Each of the defect's volumes and slopes has 3 methods. Of the 11 that aren't close to zero, they agree on every sign, and their range is a median 5% of the largest size.", "series_in_r²SCAN": {"hydrostatic_pressure": {"volume_change_%": [-1.5, 0.0, 1.5], "pressure_GPa": [6.98, 0.0, -6.57], "lowest_form": {"mean_distance_from_H_to_its_2_nearest_C_Å": [1.156, 1.161, 1.166]}, "saddle": {"mean_distance_from_H_to_its_1_nearest_C_Å": [1.054, 1.055, 1.055]}, "barrier_eV": [2.444, 2.463, 2.481]}, "biaxial_strain_on_(0 0 1)_unless_another_is_named": {"strain_%": [-2.0, -1.0, 0.0, 1.0, 2.0], "stress_GPa": [-26.09, -12.55, 0.0, 11.63, 22.39], "volume_change_per_unit_strain": 1.78, "lowest_form": {"mean_distance_from_H_to_its_2_nearest_C_Å": [1.148, 1.154, 1.161, 1.167, 1.173]}, "saddle": {"plane": ["(0 1 0)", "(0 1 0)", null, "(0 0 1)", "(0 0 1)"], "mean_distance_from_H_to_its_1_nearest_C_Å": [1.059, 1.057, 1.055, 1.057, 1.059]}, "barrier_eV": [2.225, 2.343, 2.463, 2.432, 2.394]}, "uniaxial_stress_along_[1 1 0]_unless_another_is_named": {"strain_%": [-1.0, 0.0, 1.0], "stress_GPa": [-12.31, 0.0, 11.54], "volume_change_per_unit_strain": 0.88, "lowest_form": {"direction": ["[1 1 0]", null, "[1 -1 0]"], "mean_distance_from_H_to_its_2_nearest_C_Å": [1.16, 1.161, 1.167]}, "saddle": {"direction": ["[1 1 0]", null, "[1 -1 0]"], "mean_distance_from_H_to_its_1_nearest_C_Å": [1.059, 1.055, 1.061]}, "barrier_eV": [2.486, 2.463, 2.457]}}, "run_times": ["r²SCAN relaxation and search for lower states of the perfect supercell, in the DFT code (256 atoms): 198 s on 8 vCPUs (AMD EPYC).", "r²SCAN relaxation and search for lower states, in the DFT code (257 atoms): 114 s on 8 vCPUs (AMD EPYC).", "r²SCAN relaxations and searches for lower states under strain of the perfect supercell, in the DFT code, 5 runs (256 atoms): 145 to 320 s each on 8 vCPUs (AMD EPYC).", "r²SCAN relaxations and searches for lower states under strain, in the DFT code (257 atoms): 664 s on 8 vCPUs (AMD EPYC).", "r²SCAN saddle search and search for lower states, in the DFT code (257 atoms): 535 s on 8 vCPUs (AMD EPYC).", "r²SCAN saddle searches and searches for lower states under strain, in the DFT code (257 atoms): 940 s on 8 vCPUs (AMD EPYC).", "HSE06 relaxation and search for lower states of the perfect supercell, in the DFT code (256 atoms): 982 s on 8 vCPUs (AMD EPYC).", "HSE06 relaxation and search for lower states, in the DFT code (257 atoms): 26 s on one H100.", "HSE06 saddle search and search for lower states, in the DFT code (257 atoms): 38 s on one H200.", "PBEsol relaxation and search for lower states of the perfect supercell, in the DFT code (256 atoms): 54 s on 8 vCPUs (AMD EPYC).", "PBEsol relaxation and search for lower states, in the DFT code (257 atoms): 67 s on 8 vCPUs (AMD EPYC).", "PBEsol saddle search and search for lower states, in the DFT code (257 atoms): 88 s on 8 vCPUs (AMD EPYC)."]}